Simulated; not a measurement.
{"formula": "KReO4", "space_group": "I4_1/a", "property": "second-order optical susceptibility", "method": {"name": "the symmetry of the structure as r²SCAN relaxed it, within 0.03 Å", "program": "dft", "known_error": "It is exact for that structure, but the relaxation can lose a weak distortion, and can't find one that the starting structure's symmetry forbids."}, "notes": ["The values leave out spin–orbit coupling.", "The remaining notes are on the crystal's structure and ground state.", "The gap in r²SCAN is typically 20 to 30% too narrow, by our tests."], "values": {"powder_d_pm_per_V": 0.0, "largest_d_with_pump_and_harmonic_polarised_alike_pm_per_V": 0.0}, "structure": {"origin_choice": 2, "cell": {"a": 5.697, "c": 12.506}, "sites": [["K", "4a", 0, 0.25, 0.125], ["Re", "4b", 0, 0.25, 0.625], ["O", "16f", 0.1243, 0.0334, 0.7038]], "relaxed_in": "r²SCAN", "starting_structure": "a measured one from the Crystallography Open Database"}, "ground_state": {"method": "r²SCAN", "program": "dft", "energy_above_hull_meV_per_atom": 0, "magnetic_order": "none"}, "notes_on_the_results": {"notes": ["It is zero, since the crystal has an inversion centre.", "The remaining notes are on the crystal's structure and ground state.", "The crystal's relaxation began in space group I4_1 with 12 atoms in the primitive cell, and ended within 0.03 Å of the higher symmetry of space group I4_1/a.", "An estimate puts this formula's other structure higher. It rests on a stored DFT result in the DFT code's r²SCAN+rVV10, shifted by a fit to the scale of the DFT code's r²SCAN. Only the shift depends on a structure that a learned potential relaxed."]}}